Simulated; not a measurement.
{"formula": "La8Ru2Rh3", "space_group": "C2/m", "property": "relaxed structure and formation energy", "method": {"name": "r²SCAN", "program": "dft", "known_error": "On alloys and other crystals with few anions or none in our tests, it missed measured formation enthalpies by 0.05 eV per atom and volumes by 1.5% on average. Its competing phases and elements may have used any of our builds. Put on one zero, their energies agreed within 0.13 meV per atom in nine of ten, but about one magnetic run in fifty ended in another state."}, "notes": ["The hull is built from a list of measured and predicted phases of these elements, in the same method. Most of those were relaxed by a learned potential and then loosely by DFT, which in a few left the potential's cell as it was.", "In our tests the cohesive energies of 22 transition metals missed by 0.4 eV per atom on average, and a compound carries its elements' errors in proportion.", "The states at the Fermi level are averaged over about 0.1 eV.", "A label such as La1 counts that element's sites, in the structure's order.", "The formation energy is relative to double hcp La, hcp Ru and fcc Rh.", "Our list of phases has no other structure of this formula, so none was compared."], "values": {"formation_energy_eV_per_atom": -0.492, "energy_above_hull_meV_per_atom": 52, "cohesive_energy_eV_per_atom": 5.13, "band_gap_eV": 0.0, "states_at_fermi_level_per_eV_per_atom": 0.59, "unenhanced_sommerfeld_coefficient_mJ_per_K2_per_mol_of_atoms": 1.38, "density_g_per_cm3": 6.89, "volume_Å3_per_atom": 30.07, "magnetic_order": "none", "dimensions_of_bonding": 3, "is_polar": false, "nearest_neighbours_Å": {"La–Ru": 2.67, "La–Rh": 2.78}, "neighbours": {"La1": "1 Ru at 2.70 Å and 3 Rh (1 at 2.91 and 2 at 2.93 Å)", "La2": "2 Rh at 2.78 Å and 1 Ru at 2.98 Å", "La3": "2 Ru at 2.67 and 3.11 Å and 2 Rh at 2.90 and 2.91 Å", "Ru": "6 La at 2.67 to 3.11 Å [octahedron, uneven bonds, angles 82 to 106°]", "Rh1": "6 La at 2.91 Å [octahedron]", "Rh2": "6 La (2 at 2.78, 2 at 2.90 and 2 at 2.93 Å) [octahedron, angles 85 to 98°]"}, "shortest_distances_of_other_pairs_Å": {"La–La": 3.83}, "lowest_mixture_of_other_formulas": [{"formula": "La4Rh3", "space_group": "I-43d", "share_of_atoms": 0.538, "formation_energy_eV_per_atom": -0.736, "structure_is_from": "the Materials Project"}, {"formula": "La2Ru", "space_group": "Pnma", "share_of_atoms": 0.462, "formation_energy_eV_per_atom": -0.319, "structure_is_from": "OQMD"}], "energy_above_that_mixture_meV_per_atom": 52}, "structure": {"cell": {"a": 14.463, "b": 8.345, "c": 6.924, "beta": 110.69}, "sites": [["La", "4i", 0.1235, 0, 0.7465], ["La", "4i", 0.3743, 0, 0.2805], ["La", "8j", 0.1279, 0.2447, 0.2593], ["Ru", "4i", 0.2629, 0, 0.5701], ["Rh", "2a", 0, 0, 0], ["Rh", "4h", 0, 0.2577, 0.5]], "relaxed_in": "r²SCAN", "before_relaxation": {"source": "a calculated one from the Alexandria database", "space_group": "C2/m", "cell": {"a": 14.481, "b": 8.38, "c": 6.953, "beta": 110.42}, "sites": [["La", "4i", 0.1225, 0, 0.7445], ["La", "4i", 0.3741, 0, 0.2776], ["La", "8j", 0.1283, 0.2437, 0.2596], ["Ru", "4i", 0.2599, 0, 0.5466], ["Rh", "2a", 0, 0, 0], ["Rh", "4h", 0, 0.2556, 0.5]]}}, "notes_on_the_results": {"notes": ["DFT reaches this structure both by itself and after a learned potential has taken the relaxation's first steps. No distortion of lower symmetry was looked for, except any that an order of spins or orbitals brings, so the crystal may be unstable against one.", "No lower state came from starting with parallel spins."]}, "run_times": {"relaxation_and_ground_state": ["The learned potential PET-MAD, first guess at the structure, which DFT may not use (13 atoms): 21 s on 4 vCPUs (AMD EPYC).", "r²SCAN single point, 3 runs (13 atoms): from 25 s (105 k-points, light settings) to 51 s (30 k-points, spin-polarised) on 4 vCPUs (AMD EPYC), summing to 1.9 min.", "r²SCAN single point, 3 runs (13 atoms): from 20 s to 27 s (both of those: 105 k-points, spin-polarised, light settings) on 16 vCPUs (AMD EPYC), summing to 69 s.", "r²SCAN relaxation, 2 runs (13 atoms): 15 s (48 k-points, 5 steps) and 43 s (126 k-points, 9 steps) on 16 vCPUs (AMD EPYC).", "r²SCAN single point with band energies (13 atoms, 135 k-points, bands at 150 k-points): 33 s on 16 vCPUs (AMD EPYC).", "Together these used 51 vCPU-minutes."]}}